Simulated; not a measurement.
{"formula": "CdS", "space_group": "F-43m", "property": "relaxed structure and ground state", "method": {"name": "rVV10", "program": "VASP 6.6.1", "in_general": "The crystal is relaxed with density functional theory in VASP, a plane-wave PAW code, using rVV10, a nonlocal van der Waals functional, with spin. DFT starts from a learned potential's guess (PET-MAD or PET-OMat) where that lies near the starting structure, and from the starting structure too where the guess goes far. A few collinear magnetic orders are tried wherever a moment survives, and the relaxation keeps the starting symmetry unless such an order lowers it. All this is at 0 K, for perfectly ordered crystals, without zero-point energy, spin–orbit coupling or a Hubbard U. VASP gives the energies, forces and stresses, and our own optimiser moves the atoms and the cell, with the stress corrected for the finite cutoff."}, "values": {"volume_Å3_per_atom": 26.13, "density_g_per_cm3": 4.59, "formation_energy_eV_per_atom": -0.663, "band_gap_eV": 0.78, "least_direct_gap_eV": 0.78, "magnetic_order": "none"}, "structure": {"cell": {"a": 5.935}, "sites": [["Cd", "4a", 0, 0, 0], ["S", "4c", 0.25, 0.25, 0.25]], "relaxed_in": "rVV10", "starting_structure": "a measured one from the Crystallography Open Database", "before_relaxation": {"space_group": "F-43m", "cell": {"a": 5.81}, "sites": [["Cd", "4a", 0, 0, 0], ["S", "4c", 0.25, 0.25, 0.25]]}}, "measured": ["Measured at an unlisted temperature: a = 5.810 Å (Angewandte Chemie (German Edition) 46, 538, 1933; COD 1011251). Cells that old were often given in kX units, and so may be 0.2% too short. The relaxed volume is 6.6% larger."], "notes_on_the_results": {"notes": ["Relaxed CdS: space group F-43m, 2 atoms in the primitive cell, 26.13 Å³ per atom, 4.59 g/cm³", "Neighbours: Cd has 4 S at 2.57 Å [CdS₄ tetrahedron]. S has 4 Cd at 2.57 Å.", "Formation energy: −0.663 eV per atom, from hcp Cd (space group P6_3/mmc) and orthorhombic S₈ (space group Fddd).", "Magnetism: no moments survive from a start with parallel spins.", "Band gap (rVV10): 0.78 eV, direct, at Γ."]}, "run_times": {"this_calculation": ["VASP, rVV10 single point, 3 runs (2 atoms): from 12 s (7×7×7 k-mesh) to 25 s (1,024 k-points) on 16 vCPUs, summing to 50 s.", "The learned potential PET-OMat, finite-difference Hessian to precondition DFT's relaxation (2 atoms): 9 s on 4 vCPUs (AMD EPYC).", "VASP, rVV10 relaxation (2 atoms, 6×6×6 k-mesh, 3 steps): 23 s on 16 vCPUs (AMD EPYC).", "VASP, rVV10 single point with band energies (2 atoms, 7×7×7 k-mesh, bands at 98 k-points): 19 s on 16 vCPUs (AMD EPYC).", "Together these used 25 vCPU-minutes."]}}